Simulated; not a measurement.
{"formula": "CaScAgSn", "space_group": "F-43m", "property": "orbital make-up of the electronic states", "method": {"name": "r²SCAN, with Löwdin's projections of the states", "program": "our DFT code", "known_error": "In our tests on 61 crystals, our DFT code and VASP agreed within 0.05 eV on a centre and 1 point on a share nine times in ten, but another choice of orbitals often changes a share by 10 to 60% of itself, and typically moves a centre by 0.1 eV, or by 0.3 for an early metal's d and 0.7 for a metal's p."}, "notes": ["Our DFT code projects the states on free atoms' orbitals, made orthogonal by Löwdin's method, and our own script averages over energy, so counts and shares are approximate.", "A shell's centre is the mean energy of the middle 80% of its filled states, over all its element's atoms, and its marks are the means around their 10% and 90% points. Its count includes its share of the bonds, so a formally empty shell has one too.", "Energies are from the Fermi level, and states are counted down to −12 eV, or −17 for Sc 3d, Sn 5s and Sn 5p. A shell may have gaps between its marks, so its centre is a mean and needn't be a level. Weight in a distant band can pull a mark far out, and the centre too.", "Densities of states are of both spins, and are converged to about 5%, except beside narrow peaks and in dips. Those at the Fermi level are averaged over about 0.1 eV, so beside a steep edge they take in its tail.", "The rest of the states lies in shells that aren't named, such as most elements' outer s, or in no orbital, as between the atoms. Most metals' empty p shells aren't projected on, so their neighbours' counts and shares take in part of that weight.", "The empty d shell of Ca is projected on for the shares, and not for the counts.", "The d shells of Ca and Sc are wide enough to take in part of the neighbours' states, so their weight in the filled states and at the Fermi level can be too high.", "These states are calculated without spin–orbit coupling, which would split Sn 5p."], "values": {"filled_shells": {"Sc 3d": {"electrons_per_atom": 1.8, "centre_eV": -1.9, "lower_mark_eV": -5.2, "upper_mark_eV": -0.3}, "Ag 4d": {"electrons_per_atom": 9.8, "centre_eV": -5.31, "lower_mark_eV": -5.5, "upper_mark_eV": -4.9}, "Sn 5s": {"electrons_per_atom": 1.6, "centre_eV": -7.88, "lower_mark_eV": -8.5, "upper_mark_eV": -4.9}, "Sn 5p": {"electrons_per_atom": 3.8, "centre_eV": -2.5, "lower_mark_eV": -4.7, "upper_mark_eV": -1.3}}, "states_at_the_fermi_level_per_eV_per_atom": 0.53, "mean_states_per_eV_per_atom_in_ranges_from_the_fermi_level": {"−1.5 to 0 eV": 0.35, "−0.3 to 0 eV": 0.27, "0 to 0.3 eV": 0.75, "0 to 1.5 eV": 1.25}, "shares_at_the_fermi_level_percent": {"Sc 3d": 54, "Ca 3d": 23, "Sn 5p": 4, "Ag 4d": 1, "Sn 5s": 1, "the rest": 16}, "states_at_the_fermi_level_per_eV_per_atom_of_its_element": {"Ca 3d": 0.49, "Sc 3d": 1.14, "Ag 4d": 0.029, "Sn 5s": 0.023, "Sn 5p": 0.083}}, "structure": {"cell": {"a": 7.218}, "sites": [["Ca", "4a", 0, 0, 0], ["Sc", "4b", 0.5, 0.5, 0.5], ["Ag", "4c", 0.25, 0.25, 0.25], ["Sn", "4d", 0.75, 0.75, 0.75]], "relaxed_in": "r²SCAN", "starting_structure": "a calculated one from the Alexandria database"}, "ground_state": {"method": "r²SCAN", "program": "our DFT code", "energy_above_hull_meV_per_atom": 104, "magnetic_order": "none"}, "notes_on_the_results": {"notes": ["Within 1.5 eV of the Fermi level the density of states, per eV and atom and averaged over about 0.1 eV, is highest (1.74) at +0.60 eV. It stays above half of that from +0.23 to +1.48 eV. Within 1.5 eV of the Fermi level it is lowest (0.18) at −0.30 eV."]}, "run_times": {"this_property": ["Our DFT code, r²SCAN single point with density of states, 2 runs (4 atoms, 9×9×9 k-mesh, 16×16×16 k-mesh for the density of states): 19 to 21 s each on 4 vCPUs (Intel Xeon).", "Of these, the runs added for the analysis of the shells (methods run: r²SCAN) used 84 vCPU-seconds.", "Of these, the runs added for the analysis of the Fermi level (methods run: r²SCAN) used 76 vCPU-seconds.", "A calculation may also rest on runs that weren't added for it."]}}